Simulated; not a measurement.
{"formula": "TaCoIrAl", "space_group": "F-43m", "property": "relaxed structure and formation energy", "method": {"name": "r²SCAN", "program": "dft", "known_error": "On alloys and other crystals with few anions or none in our tests, it missed measured formation enthalpies by 0.05 eV per atom and volumes by 1.5% on average. Its competing phases and elements may have used any of our builds. Put on one zero, their energies agreed within 0.13 meV per atom in nine of ten, but about one magnetic run in fifty ended in another state."}, "notes": ["A learned potential took the relaxation's first steps, and DFT finished it. No distortion of lower symmetry was looked for, except any that an order of spins or orbitals brings, so the crystal may be unstable against one.", "The values with spin–orbit coupling rest on a further run, with no atom moved and the spins started along c. All the others leave it out.", "The hull is built from a list of measured and predicted phases of these elements, in the same method. Most of those were relaxed by a learned potential and then loosely by DFT, which in a few left the potential's cell as it was.", "In our tests the cohesive energies of 22 transition metals missed by 0.4 eV per atom on average, and a compound carries its elements' errors in proportion.", "Our list of phases has no other structure of this formula, so none was compared.", "r²SCAN puts the magnetic metals Cr, Fe and Co too low in energy beside many of their compounds, so one that has been made can seem unstable, most of all where that element is among its competing phases. In our tests, the formation energies of CoSb, Co₂P, Zr₂Co, HfCo₂, FeGe, FeSi and Cr₃Si lay about 0.1 to 0.2 eV per atom above measured ones, but those of Pt's alloys with Cr or Fe (CrPt₃, FePt, FePt₃ and Fe₃Pt) lay about as far below.", "r²SCAN can choose the wrong magnetic order, or give one to a crystal that really has none."], "caution": "Some of these results are doubtful; see the notes after them.", "structure": {"cell": {"a": 6.119}, "sites": [["Ta", "4a", 0, 0, 0], ["Co", "4c", 0.25, 0.25, 0.25], ["Ir", "4d", 0.75, 0.75, 0.75], ["Al", "4b", 0.5, 0.5, 0.5]], "relaxed_in": "r²SCAN", "before_relaxation": {"source": "a calculated one from the Open Quantum Materials Database", "space_group": "F-43m", "cell": {"a": 6.143}, "sites": [["Ta", "4a", 0, 0, 0], ["Co", "4c", 0.25, 0.25, 0.25], ["Ir", "4d", 0.75, 0.75, 0.75], ["Al", "4b", 0.5, 0.5, 0.5]]}}, "values": {"formation_energy_eV_per_atom": -0.715, "energy_above_hull_meV_per_atom": 0, "cohesive_energy_eV_per_atom": 6.56, "band_gap_eV": 0.06, "gap_is_direct": false, "least_direct_gap_eV": 1.07, "density_g_per_cm3": 13.31, "volume_Å3_per_atom": 14.32, "magnetic_order": "ferromagnetic", "kind_of_order_is_decided_in_this_method": true, "net_moment_μB_per_formula_unit": 2.0, "formation_energy_with_spin_orbit_eV_per_atom": -0.719, "band_gap_with_spin_orbit_eV": 0.06, "dimensions_of_bonding": 3, "is_polar": false, "nearest_neighbours_Å": {"Co–Al": 2.65, "Ta–Co": 2.65, "Ta–Ir": 2.65}, "neighbours": {"Ta": "4 Ir at 2.65 Å, 4 Co at 2.65 Å and 6 Al at 3.06 Å", "Co": "4 Ta at 2.65 Å, 4 Al at 2.65 Å and 6 Ir at 3.06 Å", "Ir": "4 Ta at 2.65 Å, 4 Al at 2.65 Å and 6 Co at 3.06 Å", "Al": "4 Co at 2.65 Å, 4 Ir at 2.65 Å and 6 Ta at 3.06 Å"}, "lowest_mixture_of_other_formulas": [{"formula": "Co2TaAl", "space_group": "Fm-3m", "share_of_atoms": 0.5, "formation_energy_eV_per_atom": -0.5, "structure_is_from": "the Materials Project"}, {"formula": "Ir2TaAl", "space_group": "P4/mmm", "share_of_atoms": 0.5, "formation_energy_eV_per_atom": -0.901, "structure_is_from": "Alexandria"}], "energy_above_that_mixture_meV_per_atom": -14}, "notes_on_the_results": {"notes": ["The formation energy is relative to bcc Ta, ferromagnetic fcc Co (lower in r²SCAN than its usual form), fcc Ir and fcc Al.", "The gap depends on the magnetic order: on the k-points of the final runs in r²SCAN, an order with opposed spins at +17.6 meV per Co has a gap of about 0.5 eV, where the given order has none.", "The band gap is indirect, from a point near k = (0.45, 0.45, 0.01) to X. Both edges of the gap belong to the majority spin. The least direct gap within one spin lies at a point near k = (0.67, 0.67, 0). Here k is in the reciprocal axes of the conventional cell.", "Calculated moments can open a gap as narrow as this crystal's in one that is really a metal, as r²SCAN's do in TaSe₂, though a real gap may also be wider."]}, "run_times": {"relaxation_and_ground_state": ["The learned potential PET-OMat, first guess at the structure, which DFT may not use (4 atoms): 10 s on 4 vCPUs (AMD EPYC).", "r²SCAN single point, 7 runs: from 6 s (4 atoms, 9×9×9 k-mesh, spin-polarised, light settings) to 29 s (8 atoms, 512 k-points, spin-polarised, light settings) on 4 vCPUs, summing to 82 s.", "r²SCAN single point, 4 runs (spin-polarised): from 9 s (16 atoms, 256 k-points, light settings) to 45 s (16 atoms, 1,024 k-points) on 16 vCPUs (AMD EPYC), summing to 83 s.", "r²SCAN relaxation (4 atoms, 7×7×7 k-mesh, spin-polarised, 4 steps): 8 s on 4 vCPUs (AMD EPYC).", "r²SCAN relaxation, 4 runs (spin-polarised): from 8 s (4 atoms, 16×16×16 k-mesh, 3 steps) to 45 s (16 atoms, 1,024 k-points, 3 steps) on 16 vCPUs (AMD EPYC), summing to 99 s.", "r²SCAN single point with band energies, 4 runs (4 atoms, spin-polarised): from 9 s (8×8×8 k-mesh, bands at 13 k-points) to 36 s (16×16×16 k-mesh, bands at 11 k-points) on 4 vCPUs, summing to 85 s.", "r²SCAN+SOC single point with band energies (4 atoms, 8×8×8 k-mesh, bands at 13 k-points): 21 s on 4 vCPUs (AMD EPYC).", "Together these used 62 vCPU-minutes."]}}